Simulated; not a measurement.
{"reaction": "SiH3Cl → SiH3 + Cl", "what": "Loss of Cl from chlorosilane as a radical, in the gas", "about": "Each species is calculated as one uncharged molecule in vacuum, in its lowest form found, whatever its form in a real solid, liquid or vapour. Molecules are chosen to fill series, and some have never been made.", "series": ["Loss of Cl from MH3Cl as a radical, in the gas", "Loss of X from SiH3X as a radical, in the gas", "Loss of Cl from SiClZ3 as a radical, in the gas", "Loss of Cl from SiClₙH₄₋ₙ as a radical, in the gas"], "method": {"program": "The DFT code, in Gaussian basis sets, with all electrons and scalar relativity (X2C).", "structures": "Shapes, conformers and spins were searched with the learned potential OrbMol-v2. The lowest few of each spin were then relaxed in PBE0-D3(BJ), which also gave the harmonic vibrations. That used x2c-TZVPPall on C and H, and the energies' basis on other atoms.", "energies": "Single points on those structures, each with a search for lower electronic states, in x2c-TZVPPall (quadruple zeta from K on) with added diffuse functions, and with no counterpoise correction. Open shells are unrestricted, and so is a singlet where that lowers it. Each species has the spin that is lowest in ωB97M-V, which is the main method. ωB97M(2) is a double hybrid.", "CCSD(T)": "On restricted Hartree–Fock orbitals, in x2c-TZVPPall, plus MP2's change on going to x2c-QZVPPall with added diffuse functions. Hf to Hg instead have cc-pwCVTZ-PP and cc-pwCVQZ-PP, with core potentials. The valence is correlated, with any shells just under it, and the rest is frozen. It isn't extrapolated to a complete basis.", "thermal_terms": "An ideal gas at 1 bar, of rigid rotors with PBE0-D3(BJ)'s unscaled harmonic vibrations. The entropy of modes under about 100 cm⁻¹ is damped by Grimme's formula. Only one conformer counts, so entropies and free energies of floppy molecules are rough. All the methods share these terms, and the spin–orbit shift.", "charges_and_bond_orders": "Intrinsic charges and spin populations come from the DFT code's own form of intrinsic atomic orbitals, and bond orders are Wiberg–Mayer indices in similar orbitals.", "spin_orbit_coupling": "Only degenerate radicals' first-order lowering is counted, from their PBE0 orbitals, or for a free atom from the DFT code's built-in PBE atom."}, "check_against_measurements": "On 36 measured main-group bond enthalpies (nearly all to H, halogens or alkyls, and none of them to Ga or In), ωB97M-V is off by a mean of 10 kJ/mol (3.1%), and passes the marks that were set beforehand. Its changes between like molecules are 18% off, and 40 of the 40 clear ones have the right sign. The other methods' mean errors are PBE0-D3(BJ) 4.7% on 39, r²SCAN-D4 5.4% on 39, ωB97M(2) 3.3%, CCSD(T) 3.3% on 38. Cases that the two ωB97M functionals were probably fitted to don't count for those.", "check_of_the_search": "Of 139 random reactions that were searched again, with 2.5 times the effort and other random starts, 0 of 263 species and 2 of 32 saddles came out over 4 kJ/mol lower. The largest fall in a barrier was 41 kJ/mol (13%). The reaction enthalpies moved by a mean of 0.1 kJ/mol (0.04%). That leaves out 1 whose repeat hadn't ended.", "products_less_reactants": {"enthalpy_at_298_K_kJ_per_mol": {"ωB97M-V": 460.5, "PBE0-D3(BJ)": 444.8, "r²SCAN-D4": 442.6, "ωB97M(2)": 455.4, "CCSD(T)": 447.8}, "agreement": "The 5 values agree on its sign. They span 18 kJ/mol, or 4% of ωB97M-V's.", "its_parts_kJ_per_mol": {"ωB97M-V electronic energy": 471.9, "spin–orbit shift": -3.7, "PBE0-D3(BJ) zero-point energy": -13.0, "heating to 298 K": 5.2}, "PBE0-D3(BJ)_entropy_at_298_K_J_per_mol_K": 131, "ωB97M-V_Gibbs_energy_at_1_bar_kJ_per_mol": {"298 K": 421, "500 K": 394, "700 K": 367}, "D3(BJ)_dispersion's_part_of_PBE0's_value_kJ_per_mol": 3.8}, "the_broken_bond_in_PBE0-D3(BJ)": {"ligand": "Cl", "distances_Å": {"Si–Cl": 2.055}, "bond_order": 0.91, "relaxed_force_constant_N_per_m": 284, "ligand's_intrinsic_charge_e": -0.34, "ligand's_Bader_charge_e": -0.77, "electronic_energy_to_part_the_unrelaxed_fragments_kJ_per_mol": 455, "their_relaxation_afterwards_kJ_per_mol": {"the rest": 0, "the ligand": 0}}, "ceilings_on_the_rate": {"method": "A rough ceiling, as no path was searched: the equilibrium constant, times the rate at which the two products would rejoin if every collision of hard spheres 5 Å across did so, and at most kT/h. A barrier to rejoining, a change of spin or the need to line up makes the real rate lower, perhaps by powers of ten. It's the forward rate alone, in the high-pressure limit, so a small molecule at a reactor's pressure can be far slower, and a surface far faster. The rates aren't checked against measurements, and an error of 10 kJ/mol changes one 8-fold at 300 °C. The methods share their entropies, whose error can be tenfold too, and isn't in the spread.", "200 °C": {"log10_of_the_rate_per_s": {"ωB97M-V": -34.0, "PBE0-D3(BJ)": -32.2, "r²SCAN-D4": -32.0, "ωB97M(2)": -33.4, "CCSD(T)": -32.6}, "spread_across_methods_in_powers_of_ten": 2.0, "in_ωB97M-V": {"set_by": "the products' parting", "ΔH_kJ_per_mol": 462, "log10_of_the_prefactor_of_exp(−ΔH/RT)_per_s": 17.0}}, "300 °C": {"log10_of_the_rate_per_s": {"ωB97M-V": -25.1, "PBE0-D3(BJ)": -23.7, "r²SCAN-D4": -23.5, "ωB97M(2)": -24.6, "CCSD(T)": -24.0}, "spread_across_methods_in_powers_of_ten": 1.6, "in_ωB97M-V": {"set_by": "the products' parting", "ΔH_kJ_per_mol": 462, "log10_of_the_prefactor_of_exp(−ΔH/RT)_per_s": 17.0}}, "400 °C": {"log10_of_the_rate_per_s": {"ωB97M-V": -18.9, "PBE0-D3(BJ)": -17.7, "r²SCAN-D4": -17.5, "ωB97M(2)": -18.5, "CCSD(T)": -17.9}, "spread_across_methods_in_powers_of_ten": 1.4, "in_ωB97M-V": {"set_by": "the products' parting", "ΔH_kJ_per_mol": 463, "log10_of_the_prefactor_of_exp(−ΔH/RT)_per_s": 17.0}}}, "species": [{"species": "SiH3Cl", "name": "chlorosilane", "formula": "H3ClSi", "spin": "singlet", "starts_relaxed": {"by the learned potential": 16, "by DFT, until clearly higher": 3}, "in_PBE0-D3(BJ)": {"bonds_to_the_centre": [{"ligand": "H", "count": 3, "distances_Å": {"Si–H": 1.48}, "bond_order": 0.94, "relaxed_force_constant_N_per_m": 290, "ligand's_intrinsic_charge_e": -0.12}, {"ligand": "Cl", "count": 1, "distances_Å": {"Si–Cl": 2.055}, "bond_order": 0.91, "relaxed_force_constant_N_per_m": 284, "ligand's_intrinsic_charge_e": -0.34}], "angles_degrees": {"Cl–Si–H": [108], "H–Si–H": [110]}, "centre's_charge_e": {"intrinsic": 0.7, "Bader": 2.76}, "dipole_moment_D": 1.29, "highest_filled_level_eV": -9.04, "orbital_gap_eV": 8.58, "zero_point_energy_kJ_per_mol": 68.4, "entropy_at_298_K_J_per_mol_K": 251, "strongest_harmonic_infrared_bands_[cm⁻¹,km/mol]": [[548, 68], [654, 44], [940, 341], [2242, 52], [2255, 182]], "atoms_Å": "Si 0.000 0.000 0.000; H 1.077 -0.801 -0.624; H 0.398 1.422 0.091; H -0.330 -0.532 1.341; Cl -1.676 -0.131 -1.182"}}, {"species": "SiH3", "name": "silyl radical", "formula": "H3Si", "spin": "doublet", "⟨S²⟩_in_ωB97M-V": 0.751, "starts_relaxed": {"by the learned potential": 16, "by DFT, until clearly higher": 3}, "in_PBE0-D3(BJ)": {"bonds_to_the_centre": [{"ligand": "H", "count": 3, "distances_Å": {"Si–H": 1.485}, "bond_order": 0.98, "relaxed_force_constant_N_per_m": 282, "ligand's_intrinsic_charge_e": -0.1}], "angles_degrees": {"H–Si–H": [111]}, "centre's_charge_e": {"intrinsic": 0.3, "Bader": 2.0}, "centre's_intrinsic_spin_population": 1.01, "dipole_moment_D": 0.01, "highest_filled_level_eV": -6.4, "orbital_gap_eV": 3.84, "zero_point_energy_kJ_per_mol": 55.4, "entropy_at_298_K_J_per_mol_K": 217, "strongest_harmonic_infrared_bands_[cm⁻¹,km/mol]": [[746, 54], [925, 114], [2195, 7], [2235, 209]], "atoms_Å": "Si 0.000 0.000 0.000; H 1.078 -0.775 -0.666; H 0.330 1.447 0.047; H -0.283 -0.531 1.358"}}, {"species": "Cl", "name": "chlorine atom", "formula": "Cl", "smiles": "[Cl]", "spin": "doublet", "⟨S²⟩_in_ωB97M-V": 0.752}], "run_times": ["search over shapes, conformers and spins, with the learned potential OrbMol-v2, 2 runs (4 to 5 atoms): 10 to 11 s each on 4 vCPUs (AMD EPYC).", "PBE0-D3(BJ) relaxations and vibrations, in the DFT code, 3 runs (1 to 5 atoms): 5 to 22 s each on 4 vCPUs (AMD EPYC, Intel Xeon).", "single points in four functionals, with PBE0's charges and bond orders, in the DFT code, 3 runs (1 to 5 atoms): 7 to 12 s each on 4 vCPUs (AMD EPYC, Intel Xeon).", "CCSD(T) in a triple-zeta basis, and MP2 in a quadruple-zeta one, in the DFT code, 3 runs (1 to 5 atoms): 4 to 6 s each on 4 vCPUs (AMD EPYC).", "PBE0-D3(BJ) single points of the two unrelaxed fragments, in the DFT code (4 atoms): 3 s on 4 vCPUs (AMD EPYC)."]}